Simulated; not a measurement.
{"formula": "FrNpF6", "space_group": "P-1", "property": "Mössbauer parameters", "of": {"nucleus": "237Np"}, "method": {"name": "r²SCAN", "program": "dft", "known_error": "In our tests its isomer shifts missed 6 measured ones by 6 mm/s on average, of a range of 92."}, "notes": ["The parameters are for atoms at rest. They are calculated with harder PAW data than usual. Velocities are for the γ ray of 59.54 keV. They are calculated without the U, on the structure and in the magnetic order that r²SCAN+U gave. The coupling is eQVzz, for the ground level's tabulated quadrupole moment Q of +3886 mb (Stone, IAEA, INDC(NDS)-0833, 2021).", "The isomer shift is against NpAl₂, from the density at the nucleus by a straight line that is fitted to the measured shifts of 6 sites. So few sites, of which only one is in a metal, make the known error itself unsure. The one of Np(VI) was missed by 16 mm/s when it was left out of the fit. We haven't compared this nucleus's calculated couplings with measured ones.", "Spin–orbit coupling is left out, which can move the gradients at and beside Np. In our tests it moved some heavy elements' by next to nothing, and Bi's in Bi₂Se₃ by over half.", "The gradients are those of the magnetic state, whose order, uneven filling of the orbitals or slight distortion can give a site a gradient or an asymmetry that the structure's symmetry forbids.", "The remaining notes are on the crystal's structure and ground state.", "Nearly all the compounds of Fr from which the hull is built are copies of like elements' compounds, so a missing competing phase is likelier than usual.", "The ground state's moments on neptunium are the spins alone, without the orbital moments that spin–orbit coupling brings. The real moments on neptunium, and their order, may be quite different, or they may vanish.", "With spin–orbit coupling a gap in r²SCAN+U is usually too narrow, so it needn't be nearer the real one than the gap without.", "r²SCAN+U can choose the wrong magnetic order, or give one to a crystal that really has none."], "caution": "The crystal's structure or ground state is in some doubt; see the notes after the results.", "values": {"sites": {"Np": {"isomer_shift_mm_per_s": -39, "quadrupole_coupling_mm_per_s": null}}}, "structure": {"cell": {"a": 5.369, "b": 5.395, "c": 5.662, "alpha": 95.39, "beta": 95.58, "gamma": 96.79}, "sites": [["Fr", "1a", 0, 0, 0], ["Np", "1h", 0.5, 0.5, 0.5], ["F", "2i", 0.1672, 0.3085, 0.5806], ["F", "2i", 0.3161, 0.5801, 0.1826], ["F", "2i", 0.4246, 0.824, 0.6924]], "relaxed_in": "r²SCAN+U (U = 1 eV on Np)", "starting_structure": "a guess, made by putting other elements into another crystal's structure, with its cell estimated from like compounds, by learned potentials and a fit to DFT's volumes"}, "ground_state": {"method": "r²SCAN+U", "program": "dft", "energy_above_hull_meV_per_atom": 0, "magnetic_order": "ferromagnetic", "kind_of_order_is_decided_in_this_method": false}, "notes_on_the_results": {"notes": ["At Np the calculation gives a quadrupole coupling eQVzz of −28.27 mm/s, from Vzz = −14.4 at 54° to its shortest bond (to F) and η = 0.07, with Vzz in 10²¹ V/m².", "No quadrupole coupling is given as a value, since the f shell may be partly filled, and this calculation can't be relied on for which of its orbitals are filled.", "No hyperfine field is given, since at Np it usually comes mostly from the 5f electrons' orbital moment, which needs spin–orbit coupling.", "The remaining notes are on the crystal's structure and ground state.", "The crystal's relaxation began in space group R-3 with 8 atoms in the primitive cell, and didn't keep that symmetry.", "The magnetic order is undecided, since the lowest states are too close to rank with confidence.", "The electrons with a U may settle in several states, and this is the lowest that a search found in this cell. An order of f orbitals can distort a crystal far more here than it really does."]}, "run_times": {"this_property": ["r²SCAN single point (8 atoms, 60 k-points, spin-polarised): 34 s on 4 vCPUs (Intel Xeon).", "r²SCAN single point (8 atoms, 270 k-points, spin-polarised): 15 s on 16 vCPUs (AMD EPYC).", "r²SCAN single point with electric field gradients (8 atoms, 270 k-points, spin-polarised, 800 eV cutoff): 75 s on 16 vCPUs (Intel Xeon).", "Together these used 26 vCPU-minutes."]}}